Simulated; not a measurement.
{"material": "amorphous Bi₄₁La₃₀W₁₉Te₁₀ oxide", "nominal_atomic_percent": {"Bi": 14.46, "La": 10.58, "O": 64.73, "Te": 3.53, "W": 6.7}, "how_its_cells_were_made": "The learned potential PET-MAD-S 1.6 cooled 6 melts of about 101 atoms (starting temperature 3700 to 4400 K) at 81 to 96 K/ps, with its pressure corrected to DFT's, to 45% of their starting temperature, and then to 300 K in a few ps. VASP, in r²SCAN+rVV10 without spin, then relaxed each glass's atoms and volume at 0 K. Springs kept the hot anions from pairing. So fast a quench leaves more disorder than a real glass has, and the composition may really crystallise or unmix.", "cell": "Number 6 of 6. One cell's values scatter about the glass's.", "atoms_in_the_cell": {"Bi": 15, "La": 11, "O": 66, "Te": 3, "W": 7}, "structure": {"method": "A learned potential's quench, last relaxed in r²SCAN+rVV10 by our DFT code.", "cubic_cell_side_angstrom": 12.132, "positions_angstrom": {"Bi": [[6.57, 8.69, 6.22], [3.97, 1.33, 6.96], [1.55, 0.39, 9.87], [3.62, 5.18, 6.18], [7.02, 3.75, 1.69], [1.09, 7.5, 3.72], [2.94, 0.82, 1.28], [4.92, 7.82, 1.6], [5.18, 1.9, 10.84], [10.56, 7.38, 9.97], [11.72, 9.45, 0.66], [10.01, 10.18, 7.1], [9.97, 1.07, 1.51], [6.83, 3.77, 7.59], [1.77, 4.36, 9.27]], "La": [[9.79, 9.53, 3.46], [4.99, 6.61, 9.84], [0.64, 7.0, 7.32], [9.57, 6.49, 5.47], [8.52, 4.28, 10.71], [1.13, 6.27, 0.04], [0.57, 3.39, 5.29], [8.14, 7.65, 0.6], [10.36, 5.33, 2.27], [6.44, 11.26, 0.95], [9.14, 2.82, 4.84]], "O": [[11.26, 11.59, 3.02], [11.14, 1.95, 3.84], [6.88, 2.9, 11.83], [1.58, 3.87, 11.93], [6.61, 9.11, 1.67], [5.48, 9.32, 9.55], [6.86, 10.97, 5.56], [4.6, 7.87, 7.62], [5.58, 2.06, 8.11], [10.83, 2.68, 6.74], [8.77, 2.75, 2.36], [5.91, 7.99, 4.33], [0.3, 2.22, 10.26], [3.09, 10.68, 9.61], [9.6, 9.82, 0.98], [6.87, 1.7, 4.8], [1.68, 10.91, 11.71], [11.91, 8.89, 2.7], [9.07, 11.87, 9.62], [11.33, 4.68, 0.09], [1.8, 5.69, 5.36], [3.38, 5.23, 10.84], [2.8, 1.25, 11.35], [8.79, 8.89, 5.79], [3.03, 3.16, 6.22], [5.37, 11.88, 3.27], [9.67, 0.49, 5.4], [5.89, 11.98, 10.58], [0.11, 1.98, 1.06], [11.08, 8.62, 7.84], [10.8, 4.6, 4.44], [11.02, 11.87, 11.71], [2.97, 5.69, 8.08], [2.82, 1.53, 8.63], [11.12, 7.46, 0.05], [4.44, 10.65, 7.3], [2.14, 8.42, 0.25], [8.64, 3.2, 8.55], [8.33, 5.13, 0.83], [9.34, 7.35, 2.9], [0.26, 4.43, 7.45], [7.92, 5.03, 3.96], [8.97, 4.46, 6.53], [6.31, 6.33, 2.34], [10.69, 4.11, 9.6], [8.46, 0.05, 0.22], [10.48, 6.0, 7.67], [8.65, 6.71, 10.56], [2.11, 9.04, 7.39], [4.34, 10.09, 0.18], [3.23, 5.59, 1.42], [7.11, 6.55, 6.04], [8.11, 11.74, 3.02], [3.15, 8.31, 9.96], [7.64, 10.01, 11.02], [6.42, 4.78, 9.34], [4.97, 1.04, 0.72], [11.22, 10.54, 5.41], [5.74, 7.17, 11.94], [2.9, 2.81, 1.9], [0.43, 6.09, 2.37], [10.27, 9.54, 10.5], [0.73, 6.15, 9.77], [0.7, 0.81, 5.46], [10.04, 2.43, 11.82], [11.73, 7.42, 5.16]], "Te": [[6.31, 6.02, 4.26], [6.73, 10.69, 9.49], [3.42, 4.04, 0.41]], "W": [[10.39, 4.11, 7.81], [2.93, 9.68, 11.32], [11.32, 0.25, 4.66], [11.79, 2.95, 11.78], [9.51, 11.1, 11.14], [6.82, 0.0, 4.23], [3.65, 9.35, 8.2]]}}, "density": {"method": "The volume that VASP's r²SCAN+rVV10 gave after the learned potential's quench.", "known_error": "It was 4% from the measured density (root mean square) in 45 oxide glasses and dense films.", "g_per_cm3": 6.87}, "thermal_conductivity": {"method": "Calculated by the harmonic theory of Allen and Feldman, in r²SCAN+rVV10 without spin, by our plane-wave PAW DFT code. That relaxed the cell's atoms again at its volume, to 0.003 eV/Å, and found its force constants by perturbation theory, at 500 eV and Γ. They were interpolated to 4×4×4 wavevectors, with the long-ranged forces of the Born charges. A mode's diffusivity sums its couplings to the others by the heat flux, and we gave that sum's delta function a Gaussian's standard deviation of 0.84 meV, which is four spacings of the lower half of the modes. The modes have Bose–Einstein statistics, and the structure is frozen at every temperature. Anharmonicity, the long free paths of sound waves, any electrons' heat and a film's interfaces are left out.", "known_error": "It usually reads low, and it failed its check on films. For about 55 bulk oxide glasses at room temperature, it gave a median 0.8 of the measured value, and 0.65 to 1.1 for eight in ten. About a quarter of those were measured as diffusivities, which we multiplied by our own heat capacities. For 19 oxide and nitride films the median was 0.8 too, but that range was 0.5 to 1.6, and it predicted the changes between one laboratory's films no better than assuming none. In–Zn and In–Ga–Zn oxides read 0.45 to 0.75, and no oxide of Hf or Zr could be checked. Other temperatures are nearly unchecked, and the cold values can be much lower still, as Si₃N₄'s was at 100 K.", "at_300_k_w_per_m_k": 0.398, "along_x_y_and_z_at_300_k_w_per_m_k": [0.357, 0.451, 0.387], "by_temperature_w_per_m_k": {"100 K": 0.23, "150 K": 0.295, "200 K": 0.342, "250 K": 0.375, "300 K": 0.398, "400 K": 0.427, "500 K": 0.443, "600 K": 0.453}}, "dielectric_response": {"method": "Perturbation theory in r²SCAN+rVV10 by our DFT code, on a shifted 2×2×2 mesh, with the ions' part from the harmonic modes at Γ. One soft mode can dominate that part in a cell.", "known_error": "These weren't themselves checked against measurements. In 356 oxide cells both constants were a median 2% above those of a method in VASP, whose static constant erred by about 25% against measured oxides. That one was 1.6 to 1.8 times too high for five of nine films with much La or Zr, and only 0.4 to 0.6 of the four highest measured constants, those of Nb₂O₅, SrTa₂O₆, LaLuO₃ and a bismuth borate.", "electronic_dielectric_constant": 4.2, "static_dielectric_constant": 16.7, "mean_born_charges_e": {"Bi": 3.7, "La": 4.12, "O": -2.23, "Te": 3.48, "W": 5.18}}, "run_times": ["r²SCAN+rVV10 relaxation, perturbation theory with a field and Allen–Feldman sums in our DFT code (102 atoms): 920 s on 16 vCPUs (AMD EPYC)."]}